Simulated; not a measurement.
{"title": "HF breaking the Si–N back bond of (*N)₃Si(NH₂), with NH₃ as the proton's relay, on β-Si₃N₄(10-10) with 4.5 NH₂ and 4.5 NH per nm²", "sort": "cleavage of a back bond", "process": "chemical etching, by neutral molecules or atoms in a vacuum, with no ions, light or solvent", "equation": "(*N)₃Si(NH₂) + HF(g) + NH₃(g) → (*N)₂SiF(NH₂) + *NH + NH₃(g)", "notation": "A star marks an atom that is bound to the rest of the solid, a dot a dangling bond, and (g) one molecule or atom in the gas.", "surface": "β-Si₃N₄(10-10) with 4.5 NH₂ and 4.5 NH per nm².", "molecules": ["HF, hydrogen fluoride", "NH₃, ammonia"], "series": [{"series": "A molecule breaks one of a surface atom's bonds (the etchant: HF; the surface: β-Si₃N₄(10-10) with 4.5 NH₂ and 4.5 NH per nm²; the site: 1; the bond: to *N (a back bond); the atom's end groups: (NH₂); the atom's bonds to the solid: 3)", "what_changes": "the proton's relay", "here": "NH₃"}, {"series": "A molecule breaks one of a surface atom's bonds (the etchant: HF; the proton's relay: NH₃; the surface: β-Si₃N₄(10-10) with 4.5 NH₂ and 4.5 NH per nm²; the site: 1; the bond: to *N (a back bond); the atom's bonds to the solid: 3)", "what_changes": "the atom's end groups", "here": "(NH₂)"}, {"series": "A molecule breaks one of a surface atom's bonds (the etchant: HF; the proton's relay: NH₃; the atom's end groups: (NH₂); the atom's bonds to the solid: 3; the kind of bond: one to the solid)", "what_changes": "the surface and its site, and where an atom has unlike bonds the one that breaks", "here": "β-Si₃N₄(10-10) with 4.5 NH₂ and 4.5 NH per nm²; site 1; (*N)₃Si(NH₂); bond to *N (a back bond)"}], "method": {"slab": "The slab was cut from the bulk crystal, with six planes of Si. Its lowest layers are held at the bulk's places, and their cut bonds are capped with H. Its top was annealed with the learned potential PET-MAD-S 1.6, and r²SCAN+rVV10 then chose among several forms. For this record DFT relaxed all but the 48 held atoms of the slab's 120 (Si₃₆N₅₄H₃₀), in a periodic cell of 11.56 by 11.56 Å at 98° (1.32 nm²) that is 25 Å high. The cell's sides and the held atoms' places were set beforehand, with our DFT code, another plane-wave PAW code.", "dft": "Plane-wave PAW DFT in VASP 6.6.1, with a cutoff of 500 eV, the Γ point alone, Gaussian smearing of 0.01 eV and a dipole correction. Each gas is one molecule in a box, at the same cutoff. The PAW datasets are VASP's F_GW_new, H_GW, N_GW_new and Si, whose projectors are applied in real space on slabs. Structures were converged on r²SCAN+rVV10's own forces, to 0.03 eV/Å unless a doubt says otherwise, by our optimiser, in which a learned potential only chooses the next point. Each energy is then a single point from a fresh start, with its total moment held at a whole number. Where a closed shell on a slab had orbitals that polarise easily, or a narrow gap, a start with opposed moments was tried too, and a triplet if that won, if the gap was narrow or, in r²SCAN+rVV10, if one atom had filled and empty levels close together. A molecule with a small gap was tried at other total moments. Other methods began from r²SCAN+rVV10's moments, and on a slab kept an open shell's total. The lowest state is given, and that search can miss a lower one. The values in HSE06-D3(BJ), rev-vdW-DF2 and RPBE are such single points on r²SCAN+rVV10's structures, and not those methods' own minima or saddles. RPBE has no dispersion term, so can put a state that dispersion binds, as it does a large adsorbed molecule, far too high. Short launches in RPBE start each run, seed its spins, and print the charges of r²SCAN+rVV10's orbitals, which they then hold still. Their energies and forces, of which VASP can warn, aren't used. HSE06's exact exchange is on VASP's coarser grid (PRECFOCK = Fast), which by an estimate puts about 1% of such cases off by 0.02 to 0.05 eV, or over 10% of a small value.", "search": "Paths were searched with the potential PET-MAD (PET-MAD-S 1.6, learned from r²SCAN without spin), with D3(BJ) added. From 3 choices of reacting atoms it relaxed 240 poses with the bonds half made, tried to climb from 28 of them to saddles, and drove the bonds from 78 other starts, and found 1 path. 2 of the lowest paths were then tried in DFT. A path, or another reaction altogether, may exist. Beside those counts, a second search from 32 new starts, with another learned potential, offered DFT two further paths. The lowest product was also sought by a second search, from new starts.", "zero_point_terms": "They are harmonic, from the vibrations of 15 atoms at and around the reacting bonds, with all the others held. DFT's are from central differences of 0.03 Å, which soften the turning of an X–H, so that a free H₂'s or HF's reads up to about 200i cm⁻¹. "}, "known_errors": ["Where 17 saddles from the same search were set against experiments, mostly for small molecules on silicon and metals, r²SCAN+rVV10's energy from the gas was off by 0.38 eV on average (70% of their mean size), and too low in 16. Against seven measured activation energies of eliminations from silanes, halodisilanes and germanes in the gas, r²SCAN+rVV10 with zero-point terms was off by 0.18 eV on average (8%), and missed our mark on the changes between like reactions (0.28 eV off, or about 100% of their mean size). On those molecules ωB97M-V (7%) and CCSD(T) (5%) met our marks. The highest step of one atom's removal didn't predict the measured activation energies of eight whole etches of Si and SiO₂, and missed our mark. Three of those, all by halogens or their atoms, had a stage for which no path to a stable product was found, and the other five were off by 0.8 eV on average (about 80%). These checks, and any counts of repeated searches, are from calculations in our DFT code, another code. The quickest 26 of 28 steps that were searched afresh in both codes had the same sort of outcome, though in one a search found only a part of the path. Their r²SCAN+rVV10 barriers and other energies differed by a mean 0.018 eV (under 2%), and by at most 0.05 eV but for two reaction energies (0.13 and 0.28 eV), whose searches probably found different products. The other 2 weren't compared.", "In a random 44 steps with a whole barrier, a harder search from another seed moved that by a mean 0.04 eV (3%), and lowered no highest saddle by over 0.05 eV, but in two it found only a barrier 0.3 or 0.5 eV (5 or 48%) higher. Of eight with a partial or stray path, it lowered one by 1.05 eV (75% of those barriers' mean). Of 11 with no barrier, it gave a saddle in one. ", "Energies are electronic ones, extrapolated to no smearing, with no zero-point, thermal or entropy terms and no spin–orbit coupling. They hold for this slab and coverage, and the slab's size wasn't varied for this case."], "reacting_bonds": {"mechanism_searched": "The reacting Si atom gains F, and the N atom from which it parts gains H. The proton goes by way of NH₃, which takes it and gives up one of its own.", "where_the_product's_search_began": "by a relay", "bonds_to_form": ["Si79–F121", "N123–H122", "N65–H124"], "bonds_to_break": ["F121–H122", "N123–H124", "Si79–N65"]}, "outcome": "No path for this step was found, so the barrier is unknown. The search ended thus: “The search hadn't ended after 540 DFT calculations.” The product is the lowest that a separate search with the potential found, relaxed by DFT. That was the first search's, and a lower one was then found.", "values": [{"quantity": "barrier", "definition": "No path was found.", "eV": null}, {"quantity": "adsorption energy", "definition": "The energy of the adsorbed complex less that of the reactants apart. It's negative where the gas binds, before it reacts. Only places near the reacting sites were searched.", "eV": {"r²SCAN+rVV10": -1.47, "HSE06-D3(BJ)": -1.42, "rev-vdW-DF2": -1.43, "RPBE": -0.71}, "agreement": "The slab's 3 methods with dispersion agree on the sign, and span 0.05 eV, or 3% of r²SCAN+rVV10's value. RPBE, without dispersion, has the same sign as r²SCAN+rVV10.", "zero_point_term_to_add_eV": {"r²SCAN+rVV10": 0.15}}, {"quantity": "reaction energy", "definition": "The energy of the products apart less that of the reactants apart. It's negative where the step releases energy.", "eV": {"r²SCAN+rVV10": -0.6, "HSE06-D3(BJ)": -0.39, "rev-vdW-DF2": -0.48, "RPBE": -0.17}, "agreement": "The slab's 3 methods with dispersion agree on the sign, and span 0.21 eV, or 35% of r²SCAN+rVV10's value. RPBE, without dispersion, has the same sign as r²SCAN+rVV10.", "zero_point_term_to_add_eV": {"r²SCAN+rVV10": 0.11}}, {"quantity": "reaction energy to the lowest product found", "definition": "The same equation's energy, to the lowest product of a separate search over sites and conformers, which a learned potential proposed and DFT relaxed. No path to that product was calculated. This case's series take this value. Its route or site: by a relay. In it N65 is bonded to H124, Si59 and Si58; Si79 is bonded to F121, N103, N67 and N69; F121 is bonded to Si79; H124 is bonded to N65.", "eV": {"r²SCAN+rVV10": -0.85, "HSE06-D3(BJ)": -0.63, "rev-vdW-DF2": -0.77, "RPBE": -0.45}, "agreement": "The slab's 3 methods with dispersion agree on the sign, and span 0.22 eV, or 26% of r²SCAN+rVV10's value. RPBE, without dispersion, has the same sign as r²SCAN+rVV10."}], "states": {"about": "All of these are r²SCAN+rVV10's, unless a key names another method. An atom's number is its place in the cell, and a bonded neighbour is any atom within about 1.3 times the sum of the covalent radii, which at a saddle can be a mere contact. Energies count from the surface before the step, with any arriving gas far away. Stiff vibrations are the harmonic ones above 1300 cm⁻¹, of the atoms around the reacting bonds alone. A slab's gap and edges are those of the whole thin slab at its k-points, surface states and underside included, so they aren't the material's own. Where a molecule has no bound empty level, its LUMO is a state of its box. The dipole is the whole cell's, and is positive where its positive end is on top. Bader's charges are from VASP's smooth valence density, in basins that critic2 found, and in tests lay up to 0.23 e from those of our DFT code (about 6% of Si's, and 10% of H's). ", "in_order": [{"state": "the surface before the step", "is": "a minimum", "lengths_Å": {"Si79–N65": 1.73}, "stiff_vibrations_per_cm": [1589, 3428, 3531], "bonded_neighbours_Å": {"N65": "Si79 1.73, Si58 1.73, Si59 1.74", "Si79": "N103 1.73, N67 1.73, N65 1.73, N69 1.74"}, "bader_charges_e": {"N65": -2.32, "Si79": 3.09}, "gap_eV": {"r²SCAN+rVV10": 4.13, "HSE06-D3(BJ)": 4.67}, "band_edges_from_the_vacuum_eV": {"r²SCAN+rVV10": {"highest_filled": -4.84, "lowest_empty": -0.72}, "HSE06-D3(BJ)": {"highest_filled": -5.52, "lowest_empty": -0.85}}, "dipole_e_Å": 0.64}, {"state": "the first arriving gas", "is": "a molecule of HF", "lengths_Å": {"F121–H122": 0.92}, "stiff_vibrations_per_cm": [4055], "bonded_neighbours_Å": {"F121": "H122 0.92", "H122": "F121 0.92"}, "bader_charges_e": {"F121": -0.77, "H122": 0.77}, "homo_lumo_gap_eV": {"r²SCAN+rVV10": 9.72, "HSE06-D3(BJ)": 10.73}}, {"state": "the second arriving gas", "is": "a molecule of NH₃", "lengths_Å": {"N123–H124": 1.01}, "stiff_vibrations_per_cm": [1663, 1665, 3449, 3570, 3574], "bonded_neighbours_Å": {"N123": "H125 1.01, H124 1.01, H126 1.01", "H124": "N123 1.01"}, "bader_charges_e": {"N123": -1.23, "H124": 0.41}, "homo_lumo_gap_eV": {"r²SCAN+rVV10": 6.21, "HSE06-D3(BJ)": 6.75}}, {"state": "the adsorbed complex", "is": "a minimum off the path, the lowest that was found with the gas whole, which may lie at another site", "energy_eV": -1.47, "lengths_Å": {"N123–H122": 1.37, "F121–H122": 1.08, "N123–H124": 1.02, "F121–H100": 1.92, "H126–N77": 2.03}, "bonded_neighbours_Å": {"N77": "H101 1.02, Si59 1.73, Si53 1.73", "H100": "N76 1.02", "F121": "H122 1.08", "H122": "F121 1.08", "N123": "H125 1.01, H124 1.02, H126 1.03", "H124": "N123 1.02", "H126": "N123 1.03"}, "bader_charges_e": {"N77": -2.01, "H100": 0.5, "F121": -0.81, "H122": 0.67, "N123": -1.33, "H124": 0.5, "H126": 0.52, "sum over the atoms from the gas": -0.04}, "gap_eV": {"r²SCAN+rVV10": 4.17, "HSE06-D3(BJ)": 4.76}, "dipole_e_Å": 0.56}, {"state": "the surface after the step", "is": "a minimum", "lengths_Å": {"Si79–F121": 1.62, "N65–H124": 1.02, "Si79–N65": 2.98}, "stiff_vibrations_per_cm": [1547, 3471, 3509, 3609], "bonded_neighbours_Å": {"N65": "H124 1.02, Si59 1.71, Si58 1.71", "Si79": "F121 1.62, N103 1.71, N67 1.73, N69 1.74", "F121": "Si79 1.62", "H124": "N65 1.02"}, "bader_charges_e": {"N65": -2.01, "Si79": 3.12, "F121": -0.86, "H124": 0.47}, "gap_eV": {"r²SCAN+rVV10": 4.23, "HSE06-D3(BJ)": 4.84}, "band_edges_from_the_vacuum_eV": {"r²SCAN+rVV10": {"highest_filled": -5.01, "lowest_empty": -0.78}, "HSE06-D3(BJ)": {"highest_filled": -5.66, "lowest_empty": -0.82}}, "dipole_e_Å": 0.52}, {"state": "the leaving gas", "is": "a molecule of NH₃", "lengths_Å": {"N123–H122": 1.01}, "stiff_vibrations_per_cm": [1664, 1665, 3451, 3572, 3576], "bonded_neighbours_Å": {"H122": "N123 1.01", "N123": "H122 1.01, H126 1.01, H125 1.01"}, "bader_charges_e": {"H122": 0.41, "N123": -1.24}, "homo_lumo_gap_eV": {"r²SCAN+rVV10": 6.21, "HSE06-D3(BJ)": 6.76}}]}, "structures": {"about": "Positions in Å of the reacting groups and the atoms that hold them, with the vacuum along +z. The minima and saddles are r²SCAN+rVV10's. The slab is periodic in its plane, so two bonded atoms may be printed a cell apart.", "the surface before the step": "Si58 -1.39 8.36 11.67; Si59 0.80 6.45 11.67; N65 0.25 8.02 12.15; N67 2.96 8.84 12.37; N69 0.77 10.75 12.37; Si79 1.33 9.18 12.84; N103 1.28 8.92 14.55", "the surface after the step": "Si58 -1.42 8.35 11.65; Si59 0.80 6.42 11.65; N65 0.17 7.94 12.13; N67 3.05 8.96 12.50; N69 0.87 10.83 12.51; Si79 1.97 9.89 13.49; N103 2.87 10.75 14.66; F121 1.08 8.95 14.45; H124 0.23 8.00 13.15"}, "run_times": ["search for the lowest product with the learned potential PET-MAD and D3(BJ), 2 runs (122 to 126 atoms): 422 to 781 s each on 16 vCPUs (AMD EPYC, Intel Xeon).", "search for the step's paths with the learned potential PET-MAD and D3(BJ), 2 runs (126 atoms): 14,909 to 16,732 s each on 16 vCPUs (AMD EPYC, Intel Xeon).", "starts for a second search with the learned potential PET-MAD and D3(BJ), 2 runs (126 atoms): 410 to 582 s each on 8 vCPUs (AMD EPYC, Intel Xeon).", "searches for saddles and their ends with a learned potential, and not DFT, 2 runs (126 atoms): 71 to 232 s each on one shared H100.", "single points on a second search's paths with the learned potential PET-MAD and D3(BJ), 2 runs (126 atoms): 348 to 396 s each on 4 vCPUs (AMD EPYC, Intel Xeon).", "r²SCAN+rVV10 relaxation in VASP, with the learned potential PET-MAD choosing the steps, 16 runs (120 to 126 atoms): 190 to 568 s each on 32 vCPUs (AMD EPYC, Intel Xeon).", "r²SCAN+rVV10 single point in VASP, after a rough start in RPBE, 16 runs (120 to 126 atoms): 183 to 353 s each on 32 vCPUs (AMD EPYC, Intel Xeon).", "r²SCAN+rVV10 relaxation of a molecule in VASP, with the learned potential PET-MAD choosing the steps, 4 runs (2 to 4 atoms): 81 to 112 s each on 8 vCPUs (AMD EPYC, Intel Xeon).", "r²SCAN+rVV10 single point of a molecule in VASP, after a rough start in RPBE, 4 runs (2 to 4 atoms): 90 to 102 s each on 8 vCPUs (AMD EPYC).", "r²SCAN+rVV10 search for saddles and their ends in VASP, with the learned potential PET-MAD choosing the steps, 2 runs (126 atoms): 12,761 to 39,221 s each on 32 vCPUs (AMD EPYC, Intel Xeon).", "first guesses at the step's saddles with the learned potential PET-MAD and D3(BJ) (122 atoms): 367 s on 16 vCPUs (AMD EPYC).", "relaxations with a learned potential, and not DFT (122 atoms): 41 s on one shared H100.", "checks of the proposed structures with the learned potential PET-MAD and D3(BJ) (122 atoms): 28 s on 8 vCPUs (Intel Xeon).", "rev-vdW-DF2 single point in VASP, after a rough start in RPBE, 5 runs (120 to 126 atoms): 125 to 529 s each on 16 vCPUs (AMD EPYC, Intel Xeon).", "RPBE single point in VASP, after a rough start in RPBE, 5 runs (120 to 126 atoms): 54 to 161 s each on 16 vCPUs (AMD EPYC, Intel Xeon).", "HSE06-D3(BJ) single point in VASP, after a rough start in RPBE, 5 runs (120 to 126 atoms): 220 to 764 s each on 32 vCPUs (AMD EPYC, Intel Xeon).", "rev-vdW-DF2 single point of a molecule in VASP, after a rough start in RPBE, 3 runs (2 to 4 atoms): 33 to 34 s each on 8 vCPUs (AMD EPYC).", "RPBE single point of a molecule in VASP, after a rough start in RPBE, 3 runs (2 to 4 atoms): 20 to 23 s each on 8 vCPUs (AMD EPYC).", "HSE06-D3(BJ) single point of a molecule in VASP, after a rough start in RPBE, 3 runs (2 to 4 atoms): 27 to 35 s each on 8 vCPUs (AMD EPYC).", "r²SCAN+rVV10 force constants by finite differences in VASP, 4 runs (120 to 126 atoms): 2,911 to 5,522 s each on 32 vCPUs (AMD EPYC, Intel Xeon).", "r²SCAN+rVV10 force constants by finite differences in VASP, 3 runs (2 to 4 atoms): 263 to 458 s each on 8 vCPUs (AMD EPYC)."]}